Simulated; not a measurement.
{"title": "Cl₂ splitting its Cl–Cl bond, from starts over GaCl₂ and P, on bare GaP(110) (after 2 Cl₂)", "sort": "a cation's further halogenation", "process": "chemical etching, by neutral molecules or atoms in a vacuum, with no ions, light or solvent", "equation": "*GaCl₂ + Cl₂(g) → *GaCl₂–Cl + Cl (on 1 P), where Cl65 is shared with Ga51", "notation": "A star marks an atom that is bound to the rest of the solid, a dot a dangling bond, and (g) one molecule or atom in the gas. A cation is written with every halogen that touches it, shared ones included, and without its other anions, so that isn't its valence.", "surface": "bare GaP(110). The surface had already been through *Ga + *P + Cl₂(g) → *Ga–Cl + *P–Cl. Then came *GaCl + *P + Cl₂(g) → *GaCl–Cl + *P–Cl. Each earlier step gave the lowest such product that a search found, whatever its barrier.", "molecules": ["Cl₂, chlorine"], "series": [{"series": "A molecule parts over two of the surface's atoms (the etchant: Cl₂; the proton's relay: none; the earlier steps: 2 × Cl₂ on one cation; the atoms to which its halves are drawn: a cation and P)", "what_changes": "the surface and its site", "here": "bare GaP(110); Ga and P"}, {"series": "A molecule parts over two of the surface's atoms (the etchant: Cl₂; the proton's relay: none; the surface: bare GaP(110); the atoms to which its halves are drawn: Ga and P; the earlier steps' gas: Cl₂)", "what_changes": "the number of earlier steps on that atom", "here": "2"}, {"series": "A molecule parts over two of the surface's atoms (the etchant: X₂; the proton's relay: none; the surface: bare GaP(110); the earlier steps: 2 × X₂ on one Ga; the atoms to which its halves are drawn: Ga and P)", "what_changes": "the halogen X", "here": "Cl"}], "method": {"slab": "The slab was cut from the bulk crystal, with 5 atomic layers and a bare, relaxed back. The lowest 2 are held. For this record DFT relaxed all but the 24 held atoms of the slab's 64 (Ga₃₀P₃₀Cl₄), in a periodic cell of 11.53 by 10.87 Å at 90° (1.25 nm²) that is 25 Å high. The cell's sides and the held atoms' places were set beforehand, with our DFT code, another plane-wave PAW code.", "dft": "Plane-wave PAW DFT in VASP 6.6.1, with a cutoff of 500 eV, a 2×2 mesh of k-points shifted from Γ by 0.5 and 0.5 of a step, Gaussian smearing of 0.01 eV and a dipole correction. Each gas is one molecule in a box, at the same cutoff. The PAW datasets are VASP's Cl_h, Ga_d and P_h, whose projectors are applied in real space on slabs. Structures were converged on r²SCAN+rVV10's own forces, to 0.03 eV/Å unless a doubt says otherwise, by our optimiser, in which a learned potential only chooses the next point. Each energy is then a single point from a fresh start, with its total moment held at a whole number. Where a closed shell on a slab had orbitals that polarise easily, or a narrow gap, a start with opposed moments was tried too, and a triplet if that won, if the gap was narrow or, in r²SCAN+rVV10, if one atom had filled and empty levels close together. A molecule with a small gap was tried at other total moments. Other methods began from r²SCAN+rVV10's moments, and on a slab kept an open shell's total. The lowest state is given, and that search can miss a lower one. The values in HSE06-D3(BJ), rev-vdW-DF2 and RPBE are such single points on r²SCAN+rVV10's structures, and not those methods' own minima or saddles. RPBE has no dispersion term, so can put a state that dispersion binds, as it does a large adsorbed molecule, far too high. Short launches in RPBE start each run, seed its spins, and print the charges of r²SCAN+rVV10's orbitals, which they then hold still. Their energies and forces, of which VASP can warn, aren't used. HSE06's exact exchange is on VASP's coarser grid (PRECFOCK = Fast), which by an estimate puts about 1% of such cases off by 0.02 to 0.05 eV, or over 10% of a small value.", "search": "Paths were searched with the potential PET-MAD (PET-MAD-S 1.6, learned from r²SCAN without spin), with D3(BJ) added. From 1 choice of reacting atoms it relaxed 96 poses with the bonds half made, tried to climb from 2 of them to saddles, and drove the bonds from 10 other starts, and found 12 paths, repeats included. 3 of the lowest paths were then tried in DFT. The record gives one that runs downhill from the gas if there is one, and otherwise the lowest, preferring those without side reactions. Each saddle has a negative curvature in DFT, and was followed down on both sides. A lower path, or another reaction altogether, may exist. Any barrier between the gas and the path's start wasn't searched for in DFT. Beside those counts, a second search from 22 new starts, with another learned potential, offered DFT one further path. The path that is given came from it.", "zero_point_terms": "They are harmonic, from the vibrations of 11 atoms at and around the reacting bonds, with all the others held. DFT's are from central differences of 0.03 Å, which soften the turning of an X–H, so that a free H₂'s or HF's reads up to about 200i cm⁻¹. "}, "known_errors": ["This sort of step hasn't been checked against measurements. Where 17 saddles from the same search were set against experiments, mostly for small molecules on silicon and metals, r²SCAN+rVV10's energy from the gas was off by 0.38 eV on average (70% of their mean size), and too low in 16. These checks, and any counts of repeated searches, are from calculations in our DFT code, another code. The quickest 26 of 28 steps that were searched afresh in both codes had the same sort of outcome, though in one a search found only a part of the path. Their r²SCAN+rVV10 barriers and other energies differed by a mean 0.018 eV (under 2%), and by at most 0.05 eV but for two reaction energies (0.13 and 0.28 eV), whose searches probably found different products. The other 2 weren't compared.", "In a random 44 steps with a whole barrier, a harder search from another seed moved that by a mean 0.04 eV (3%), and lowered no highest saddle by over 0.05 eV, but in two it found only a barrier 0.3 or 0.5 eV (5 or 48%) higher. Of eight with a partial or stray path, it lowered one by 1.05 eV (75% of those barriers' mean). Of 11 with no barrier, it gave a saddle in one. ", "Energies are electronic ones, extrapolated to no smearing, with no zero-point, thermal or entropy terms and no spin–orbit coupling. They hold for this slab and coverage, and the slab's size wasn't varied for this case.", "A surface that earlier steps prepared may not be in its lowest form. "], "doubts": ["In this step both of the molecule's halves form new bonds. A step in which one atom is taken and the rest escapes as a radical wasn't searched, and may be easier.", "Some of these results are doubtful; see the notes after them."], "reacting_bonds": {"mechanism_searched": "The molecule's Cl goes to Ga. Its other Cl is drawn towards P, but may end elsewhere.", "site_and_mechanism": "over two atoms that aren't bonded", "bonds_to_form": ["Ga49–Cl65"], "bonds_to_break": ["Cl65–Cl66"], "pairs_that_the_search_drew_together": ["P56–Cl66"]}, "outcome": "One saddle was found on the path. On its path the gas has already split at other atoms by the path's start, at -3.47 eV in r²SCAN+rVV10, and the way on to the named cation is uphill.", "values": [{"quantity": "barrier, for a later part of the step", "definition": "The energy of the saddle less that of the path's start.", "eV": {"r²SCAN+rVV10": 0.36, "HSE06-D3(BJ)": 0.4, "rev-vdW-DF2": 0.29, "RPBE": 0.31}, "agreement": "The slab's 3 methods with dispersion span 0.11 eV, or 31% of r²SCAN+rVV10's value.", "zero_point_term_to_add_eV": {"r²SCAN+rVV10": -0.01}}, {"quantity": "saddle's energy from the gas, for a later part of the step", "definition": "The energy of the saddle less that of the reactants apart. It's negative where the saddle lies below the gas's level.", "eV": {"r²SCAN+rVV10": -3.11, "HSE06-D3(BJ)": -3.08, "rev-vdW-DF2": -2.94, "RPBE": -2.16}, "agreement": "The slab's 3 methods with dispersion agree on the sign, and span 0.17 eV, or 5% of r²SCAN+rVV10's value. RPBE, without dispersion, has the same sign as r²SCAN+rVV10.", "zero_point_term_to_add_eV": {"r²SCAN+rVV10": 0.01}}, {"quantity": "reverse barrier, for a part of the step", "definition": "The energy of the saddle less that of the path's end.", "eV": {"r²SCAN+rVV10": 0.04, "HSE06-D3(BJ)": 0.01, "rev-vdW-DF2": 0.03, "RPBE": 0.08}, "agreement": "The slab's 3 methods with dispersion span 0.03 eV.", "zero_point_term_to_add_eV": {"r²SCAN+rVV10": -0.01}}, {"quantity": "reaction energy", "definition": "The energy of the path's end less that of the reactants apart. It's negative where the step releases energy. The product is the minimum in which this path ends, and may not be the lowest.", "eV": {"r²SCAN+rVV10": -3.15, "HSE06-D3(BJ)": -3.09, "rev-vdW-DF2": -2.97, "RPBE": -2.24}, "agreement": "The slab's 3 methods with dispersion agree on the sign, and span 0.18 eV, or 6% of r²SCAN+rVV10's value. RPBE, without dispersion, has the same sign as r²SCAN+rVV10.", "zero_point_term_to_add_eV": {"r²SCAN+rVV10": 0.02}}], "rate_constants": {"about": "log₁₀ of rates in s⁻¹ over one saddle at one site, by harmonic transition-state theory. Each takes its method's energies, and r²SCAN+rVV10's quantum vibrations of the atoms that the zero-point terms cover, with those under 50 cm⁻¹ raised to that. The spread is that of the methods with dispersion. It isn't the whole error, since tunnelling, other paths, anharmonic motion and the other atoms' entropy are left out. None is given where a barrier is too low for the theory, or from a molecule that the method binds by under 3kT. They haven't been checked against measurements, and aren't rates of growth or etching.", "tables": [{"of": "From the path's start over the saddle. The molecule can desorb instead, so this doesn't rank gases by how readily they react. That saddle is only a later part's, and an earlier one may lie higher.", "rates": [{"celsius": 25, "log10_per_second": {"r²SCAN+rVV10": 6.5, "HSE06-D3(BJ)": 5.8, "rev-vdW-DF2": 7.6, "RPBE": 7.4}, "spread_in_decades": 1.8}, {"celsius": 250, "log10_per_second": {"r²SCAN+rVV10": 9.1, "HSE06-D3(BJ)": 8.7, "rev-vdW-DF2": 9.7, "RPBE": 9.6}, "spread_in_decades": 1.0}, {"celsius": 600, "log10_per_second": {"r²SCAN+rVV10": 10.5, "HSE06-D3(BJ)": 10.2, "rev-vdW-DF2": 10.8, "RPBE": 10.8}, "spread_in_decades": 0.6}]}, {"of": "Backwards from the path's end over the saddle. That saddle is only a later part's, and an earlier one may lie higher.", "rates": [{"celsius": 600, "log10_per_second": {"r²SCAN+rVV10": 12.3, "HSE06-D3(BJ)": null, "rev-vdW-DF2": null, "RPBE": 12.1}}]}]}, "notes": ["A separate search over sites and conformers found no product of this equation alone that lies more than 0.05 eV below this path's."], "states": {"about": "All of these are r²SCAN+rVV10's, unless a key names another method. An atom's number is its place in the cell, and a bonded neighbour is any atom within about 1.3 times the sum of the covalent radii, which at a saddle can be a mere contact. Energies count from the surface before the step, with any arriving gas far away. An imaginary wavenumber is from DFT's curvature along a direction that the optimiser's model gave, so its size is roughly a lower limit. A slab's gap and edges are those of the whole thin slab at its k-points, surface states and underside included, so they aren't the material's own. Those points omit Γ, so they can overstate even the slab's gap, and serve only to compare states. Where a molecule has no bound empty level, its LUMO is a state of its box. The dipole is the whole cell's, and is positive where its positive end is on top. Bader's charges are from VASP's smooth valence density, in basins that critic2 found, and in tests lay up to 0.23 e from those of our DFT code (about 6% of Si's, and 10% of H's). ", "in_order": [{"state": "the surface before the step", "is": "a minimum", "bonded_neighbours_Å": {"Ga49": "Cl61 2.15, Cl63 2.16, P55 2.44, P59 2.44", "P56": "Ga52 2.30, Ga50 2.30, Ga39 2.38"}, "bader_charges_e": {"Ga49": 1.32, "P56": -0.71}, "gap_eV": {"r²SCAN+rVV10": 1.83, "HSE06-D3(BJ)": 2.27}, "band_edges_from_the_vacuum_eV": {"r²SCAN+rVV10": {"highest_filled": -6.4, "lowest_empty": -4.57}, "HSE06-D3(BJ)": {"highest_filled": -6.66, "lowest_empty": -4.38}}, "dipole_e_Å": -0.37}, {"state": "the arriving gas", "is": "a molecule of Cl₂", "lengths_Å": {"Cl65–Cl66": 1.99}, "bonded_neighbours_Å": {"Cl65": "Cl66 1.99", "Cl66": "Cl65 1.99"}, "bader_charges_e": {"Cl65": 0.0, "Cl66": 0.0}, "homo_lumo_gap_eV": {"r²SCAN+rVV10": 3.5, "HSE06-D3(BJ)": 4.8}}, {"state": "the path's start", "is": "a minimum", "energy_eV": -3.47, "lengths_Å": {"Ga49–Cl65": 4.03, "Cl65–Cl66": 3.33, "P56–Cl66": 4.36}, "bonded_neighbours_Å": {"Ga49": "Cl61 2.15, Cl63 2.16, P55 2.42, P59 2.46", "P56": "Ga52 2.27, Ga50 2.30, Ga39 2.42", "Cl65": "Ga51 2.18", "Cl66": "P58 2.04"}, "bader_charges_e": {"Ga49": 1.31, "P56": -0.63, "Cl65": -0.59, "Cl66": -0.55, "sum over the atoms from the gas": -1.14}, "gap_eV": {"r²SCAN+rVV10": 1.89, "HSE06-D3(BJ)": 2.33}, "dipole_e_Å": -0.56, "other_bonds_since_the_reactants": "Ga51–Cl65 and P58–Cl66 formed"}, {"state": "the saddle", "is": "a saddle", "energy_eV": -3.11, "lengths_Å": {"Ga49–Cl65": 2.71, "Cl65–Cl66": 3.56, "P56–Cl66": 4.21}, "angles_deg": {"Cl66–Cl65–Ga49": 158}, "bonded_neighbours_Å": {"Ga49": "Cl61 2.14, Cl63 2.14, Cl65 2.71, P55 2.38", "P56": "Ga52 2.26, Ga50 2.30, Ga39 2.42", "Cl65": "Ga51 2.29, Ga49 2.71", "Cl66": "P58 2.05"}, "bader_charges_e": {"Ga49": 1.39, "P56": -0.65, "Cl65": -0.6, "Cl66": -0.55, "sum over the atoms from the gas": -1.15}, "gap_eV": {"r²SCAN+rVV10": 1.89, "HSE06-D3(BJ)": 2.34}, "dipole_e_Å": -0.4, "other_bonds_since_the_reactants": "Ga51–Cl65 and P58–Cl66 formed, and Ga49–P59 parted"}, {"state": "the path's end", "is": "a minimum", "energy_eV": -3.15, "lengths_Å": {"Ga49–Cl65": 2.39, "Cl65–Cl66": 3.48, "P56–Cl66": 4.23}, "bonded_neighbours_Å": {"Ga49": "Cl63 2.14, Cl61 2.14, Cl65 2.39, P55 2.40", "P56": "Ga52 2.26, Ga50 2.31, Ga39 2.42", "Cl65": "Ga51 2.38, Ga49 2.39", "Cl66": "P58 2.05"}, "bader_charges_e": {"Ga49": 1.44, "P56": -0.66, "Cl65": -0.58, "Cl66": -0.56, "sum over the atoms from the gas": -1.14}, "gap_eV": {"r²SCAN+rVV10": 1.89, "HSE06-D3(BJ)": 2.34}, "dipole_e_Å": -0.37, "other_bonds_since_the_reactants": "Ga51–Cl65 and P58–Cl66 formed, and Ga49–P59 parted"}]}, "structures": {"about": "Positions in Å of the reacting groups and the atoms that hold them, with the vacuum along +z. The minima and saddles are r²SCAN+rVV10's. The slab is periodic in its plane, so two bonded atoms may be printed a cell apart.", "the path's start": "Ga39 5.68 -2.65 12.09; Ga49 3.85 0.82 15.14; Ga50 3.86 -5.06 13.55; Ga51 7.76 0.10 13.94; Ga52 7.45 -5.25 13.51; P55 5.81 1.52 13.91; P56 5.75 -3.90 14.17; P58 9.66 -4.31 13.78; P59 1.82 1.54 13.93; Cl61 3.60 -1.26 15.64; Cl63 3.80 2.02 16.93; Cl65 7.41 -0.92 15.84; Cl66 9.85 -3.16 15.45", "the saddle": "Ga39 5.68 -2.66 12.08; Ga49 4.58 0.44 15.44; Ga50 3.84 -5.06 13.55; Ga51 7.82 0.16 13.86; Ga52 7.44 -5.25 13.49; P55 5.90 1.58 13.83; P56 5.74 -3.91 14.15; P58 9.63 -4.29 13.78; P59 2.02 1.46 13.98; Cl61 3.57 -1.44 15.64; Cl63 4.23 1.68 17.15; Cl65 7.01 -0.69 15.82; Cl66 9.66 -3.03 15.40", "the path's end": "Ga39 5.67 -2.66 12.08; Ga49 4.96 0.27 15.70; Ga50 3.84 -5.06 13.54; Ga51 7.84 0.21 13.79; Ga52 7.45 -5.26 13.49; P55 5.88 1.56 13.89; P56 5.75 -3.91 14.14; P58 9.64 -4.30 13.78; P59 2.00 1.49 13.98; Cl61 3.62 -1.41 15.66; Cl63 4.62 1.50 17.41; Cl65 7.11 -0.76 15.84; Cl66 9.69 -3.05 15.41"}, "notes_on_the_results": {"doubts": ["At the path's start Cl65–Cl66 parted already. No saddle was located for that, and one may lie higher.", "One of the potential's lowest adsorbed complexes reacted as DFT relaxed it, by this step or another, so there may be a way with no barrier."]}, "run_times": ["search for the lowest product with the learned potential PET-MAD and D3(BJ), 3 runs (62 to 66 atoms): 136 to 163 s each on 16 vCPUs (AMD EPYC).", "r²SCAN+rVV10 relaxation in VASP, with the learned potential PET-MAD choosing the steps (60 atoms): 1,284 s on 16 vCPUs (AMD EPYC).", "r²SCAN+rVV10 single point in VASP, after a rough start in RPBE, 10 runs (60 to 66 atoms): 329 to 566 s each on 32 vCPUs (AMD EPYC, Intel Xeon).", "r²SCAN+rVV10 relaxation of a molecule in VASP, with the learned potential PET-MAD choosing the steps (2 atoms): 92 s on 8 vCPUs (AMD EPYC).", "r²SCAN+rVV10 single point of a molecule in VASP, after a rough start in RPBE (2 atoms): 130 s on 8 vCPUs (AMD EPYC).", "r²SCAN+rVV10 relaxation in VASP, with the learned potential PET-MAD choosing the steps, 6 runs (62 to 66 atoms): 509 to 4,196 s each on 32 vCPUs (AMD EPYC).", "relaxations with the learned potential PET-MAD and D3(BJ) (64 atoms): 81 s on 8 vCPUs (AMD EPYC).", "search for the step's paths with the learned potential PET-MAD and D3(BJ) (66 atoms): 873 s on 16 vCPUs (AMD EPYC).", "starts for a second search with the learned potential PET-MAD and D3(BJ) (66 atoms): 194 s on 8 vCPUs (AMD EPYC).", "searches for saddles and their ends with a learned potential, and not DFT (66 atoms): 5 s on one shared H100.", "single points on a second search's paths with the learned potential PET-MAD and D3(BJ) (66 atoms): 34 s on 4 vCPUs (Intel Xeon).", "r²SCAN+rVV10 search for saddles and their ends in VASP, with the learned potential PET-MAD choosing the steps, 3 runs (66 atoms): 7,303 to 14,007 s each on 32 vCPUs (AMD EPYC, Intel Xeon).", "rev-vdW-DF2 single point of a molecule in VASP, after a rough start in RPBE (2 atoms): 137 s on 8 vCPUs (AMD EPYC).", "RPBE single point of a molecule in VASP, after a rough start in RPBE (2 atoms): 50 s on 8 vCPUs (AMD EPYC).", "HSE06-D3(BJ) single point of a molecule in VASP, after a rough start in RPBE (2 atoms): 31 s on 8 vCPUs (AMD EPYC).", "rev-vdW-DF2 single point in VASP, after a rough start in RPBE, 4 runs (64 to 66 atoms): 299 to 692 s each on 32 vCPUs (AMD EPYC, Intel Xeon).", "RPBE single point in VASP, after a rough start in RPBE, 4 runs (64 to 66 atoms): 199 to 292 s each on 32 vCPUs (AMD EPYC, Intel Xeon).", "HSE06-D3(BJ) single point in VASP, after a rough start in RPBE, 4 runs (64 to 66 atoms): 1,964 to 2,656 s each on 32 vCPUs (AMD EPYC, Intel Xeon).", "r²SCAN+rVV10 force constants by finite differences in VASP, 4 runs (64 to 66 atoms): 8,840 to 10,462 s each on 32 vCPUs (AMD EPYC, Intel Xeon).", "r²SCAN+rVV10 force constants by finite differences in VASP (2 atoms): 271 s on 8 vCPUs (AMD EPYC)."]}